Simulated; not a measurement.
{"material": "amorphous Zr₀.₇Si₀.₃O₁.₄₅N₀.₃₆ on GaN", "family": "amorphous insulators on GaN and silicon carbide", "design": {"channel": "GaN", "host": "Zr", "guest": "Si", "share": 0.3, "nitrogen": 0.2}, "what": "one periodic stack of amorphous Zr₀.₇Si₀.₃O₁.₄₅N₀.₃₆ and GaN(0001), with two interfaces", "formula": "Ga120Zr28H18N136O65Si12", "method": "Quenched from the melt with the learned potential PET-MAD, and partly relaxed in r²SCAN with the channel's inner planes held. The barriers use this stack's line-up, HSE06 edges for the channel, and dielectric-dependent PBE0 edges for the vibrating glass. The channel is two mirrored halves, whose backs are capped with hydrogen and face each other across a gap.", "check_against_measurements": {"summary": "Barriers for holes were compared with 18 photoemission values from three groups, mostly of simple oxides on GaN. A change of insulator within one group's values was 0.63 eV off, against 1.03 eV for predicting no change, but among the metal oxides alone it was hardly better than predicting no change. Barriers for electrons failed the same check (1.6 eV off, no better than no change), and oxynitrides, the interface's own dipole and the other properties are unchecked.", "properties": {"barrier for holes": {"bar": "missed, with an error in a change of 0.63 eV, where 0.5 was allowed and predicting no change gives 1.03", "least_change_taken_as_resolved": "0.65 eV"}}, "failed": {"barrier for electrons": "an error in a change of 1.63 eV, against a bar of 0.50 and 1.60 for predicting no change"}}, "known_limit": "Against 12 measured cases on GaN and SiC, ten of this method's conduction edges were within about 0.8 eV, as often high as low. MgO's was about 3 eV too low, and that of an oxide of Al and Ti 1.5 eV too high. So a change in the barrier for electrons between insulators was no better than predicting none.", "caveats": ["By our own rule, a cell is partly crystallised if its cations' strongest Bragg peak is over half a perfect crystal's. Glassy ones have 0.15 to 0.4 of it, and some lie between.", "The hybrid's gaps of these glasses can miss those of real films by about 2 eV either way. Silica's is 9.9 eV against a measured 8.9 (Afanas'ev and Stesmans, 2000), and MgO's barriers on GaN are 2.3 eV for holes and 0.1 for electrons, against a measured 1.2 and 2.8 (Supardan and colleagues, 2019)."], "against_photoemission": "This very pair wasn't compared. In the check's ZrO₂ on GaN, the insulator's conduction edge over the channel's valence edge is 0.32 eV below one group's measured value, and the barrier for holes is 0.75 eV above one group's measured value. Nitrogen moves the valence edge, and this design may miss by another amount.", "quench_ps": 13.8, "partly_crystallised": false, "strongest_bragg_peak_of_the_cations": 0.21, "barriers_ev": {"electrons": 1.371, "holes": 0.208}, "r2scan_gap_at_one_k_point_ev": 2.3, "largest_force_left_ev_angstrom": 0.063, "structure_from_learned_potential": {"lattice_angstrom": [[9.567, 5.524, 0.0], [-9.567, 5.524, 0.0], [0.0, 0.0, 45.588]], "sites_fractional": [["Ga", 0.0057, 0.4986, 0.6132], ["Ga", 0.1624, 0.8296, 0.6175], ["Ga", 0.003, 0.0005, 0.615], ["Ga", 0.169, 0.3344, 0.6171], ["Ga", 0.3372, 0.6666, 0.6161], ["Ga", 0.3327, 0.1621, 0.6199], ["Ga", 0.5007, 0.4976, 0.6156], ["Ga", 0.6716, 0.8346, 0.6128], ["Ga", 0.5018, 0.0001, 0.617], ["Ga", 0.6648, 0.3276, 0.6155], ["Ga", 0.8334, 0.6664, 0.6117], ["Ga", 0.8347, 0.1622, 0.6131], ["N", 0.1711, 0.6694, 0.6021], ["N", 0.3304, 0.9961, 0.6035], ["N", 0.1704, 0.1678, 0.6031], ["N", 0.3346, 0.4998, 0.6016], ["N", 0.502, 0.8339, 0.6021], ["N", 0.4971, 0.3278, 0.6021], ["N", 0.6649, 0.6645, 0.6002], ["N", 0.8376, 0.9975, 0.5994], ["N", 0.6666, 0.1632, 0.6006], ["N", 0.8351, 0.4968, 0.6011], ["N", 0.0026, 0.8348, 0.6008], ["N", 0.0036, 0.3308, 0.6004], ["Ga", 0.1679, 0.6681, 0.5588], ["Ga", 0.3328, 1.0, 0.5599], ["Ga", 0.1681, 0.1675, 0.5595], ["Ga", 0.3332, 0.4998, 0.5589], ["Ga", 0.4998, 0.8338, 0.5588], ["Ga", 0.4989, 0.3318, 0.5592], ["Ga", 0.6656, 0.6659, 0.5577], ["Ga", 0.8343, 0.9998, 0.5574], ["Ga", 0.6662, 0.166, 0.5583], ["Ga", 0.8331, 0.4985, 0.5582], ["Ga", 0.0014, 0.8344, 0.5582], ["Ga", 0.0011, 0.3327, 0.558], ["N", 0.0, 0.5, 0.5445], ["N", 0.1667, 0.8333, 0.5445], ["N", 0.0, 0.0, 0.5445], ["N", 0.1667, 0.3333, 0.5445], ["N", 0.3333, 0.6667, 0.5445], ["N", 0.3333, 0.1667, 0.5445], ["N", 0.5, 0.5, 0.5445], ["N", 0.6667, 0.8333, 0.5445], ["N", 0.5, 0.0, 0.5445], ["N", 0.6667, 0.3333, 0.5445], ["N", 0.8333, 0.6667, 0.5445], ["N", 0.8333, 0.1667, 0.5445], ["Ga", 0.0, 0.5, 0.5015], ["Ga", 0.1667, 0.8333, 0.5015], ["Ga", 0.0, 0.0, 0.5015], ["Ga", 0.1667, 0.3333, 0.5015], ["Ga", 0.3333, 0.6667, 0.5015], ["Ga", 0.3333, 0.1667, 0.5015], ["Ga", 0.5, 0.5, 0.5015], ["Ga", 0.6667, 0.8333, 0.5015], ["Ga", 0.5, 0.0, 0.5015], ["Ga", 0.6667, 0.3333, 0.5015], ["Ga", 0.8333, 0.6667, 0.5015], ["Ga", 0.8333, 0.1667, 0.5015], ["N", 0.1667, 0.6667, 0.4875], ["N", 0.3333, 1.0, 0.4875], ["N", 0.1667, 0.1667, 0.4875], ["N", 0.3333, 0.5, 0.4875], ["N", 0.5, 0.8333, 0.4875], ["N", 0.5, 0.3333, 0.4875], ["N", 0.6667, 0.6667, 0.4875], ["N", 0.8333, 1.0, 0.4875], ["N", 0.6667, 0.1667, 0.4875], ["N", 0.8333, 0.5, 0.4875], ["N", 0.0, 0.8333, 0.4875], ["N", 1.0, 0.3333, 0.4875], ["Ga", 0.1667, 0.6667, 0.4445], ["Ga", 0.3333, 1.0, 0.4445], ["Ga", 0.1667, 0.1667, 0.4445], ["Ga", 0.3333, 0.5, 0.4445], ["Ga", 0.5, 0.8333, 0.4445], ["Ga", 0.5, 0.3333, 0.4445], ["Ga", 0.6667, 0.6667, 0.4445], ["Ga", 0.8333, 1.0, 0.4445], ["Ga", 0.6667, 0.1667, 0.4445], ["Ga", 0.8333, 0.5, 0.4445], ["Ga", 0.0, 0.8333, 0.4445], ["Ga", 1.0, 0.3333, 0.4445], ["N", 0.0, 0.5, 0.4305], ["N", 0.1667, 0.8333, 0.4305], ["N", 0.0, 0.0, 0.4305], ["N", 0.1667, 0.3333, 0.4305], ["N", 0.3333, 0.6667, 0.4305], ["N", 0.3333, 0.1667, 0.4305], ["N", 0.5, 0.5, 0.4305], ["N", 0.6667, 0.8333, 0.4305], ["N", 0.5, 0.0, 0.4305], ["N", 0.6667, 0.3333, 0.4305], ["N", 0.8333, 0.6667, 0.4305], ["N", 0.8333, 0.1667, 0.4305], ["Ga", 0.0, 0.5, 0.3876], ["Ga", 0.1667, 0.8333, 0.3876], ["Ga", 0.0, 0.0, 0.3876], ["Ga", 0.1667, 0.3333, 0.3876], ["Ga", 0.3333, 0.6667, 0.3876], ["Ga", 0.3333, 0.1667, 0.3876], ["Ga", 0.5, 0.5, 0.3876], ["Ga", 0.6667, 0.8333, 0.3876], ["Ga", 0.5, 0.0, 0.3876], ["Ga", 0.6667, 0.3333, 0.3876], ["Ga", 0.8333, 0.6667, 0.3876], ["Ga", 0.8333, 0.1667, 0.3876], ["N", 0.1667, 0.6667, 0.3735], ["N", 0.3333, 1.0, 0.3735], ["N", 0.1667, 0.1667, 0.3735], ["N", 0.3333, 0.5, 0.3735], ["N", 0.5, 0.8333, 0.3735], ["N", 0.5, 0.3333, 0.3735], ["N", 0.6667, 0.6667, 0.3735], ["N", 0.8333, 1.0, 0.3735], ["N", 0.6667, 0.1667, 0.3735], ["N", 0.8333, 0.5, 0.3735], ["N", 0.0, 0.8333, 0.3735], ["N", 1.0, 0.3333, 0.3735], ["H", 0.3333, 1.0, 0.3512], ["H", 0.1667, 0.1667, 0.3512], ["H", 0.3333, 0.5, 0.3512], ["H", 0.5, 0.8333, 0.3512], ["H", 0.6667, 0.6667, 0.3512], ["H", 0.6667, 0.1667, 0.3512], ["H", 0.8333, 0.5, 0.3512], ["H", 0.0, 0.8333, 0.3512], ["H", 1.0, 0.3333, 0.3512], ["Ga", 0.9993, 0.4977, 0.9987], ["Ga", 0.1661, 0.8329, 0.999], ["Ga", 0.9999, 0.0032, 0.9981], ["Ga", 0.1691, 0.3365, 0.9999], ["Ga", 0.3326, 0.6671, 0.0034], ["Ga", 0.3296, 0.1682, 0.9981], ["Ga", 0.5035, 0.5001, 0.9993], ["Ga", 0.6596, 0.837, 0.9979], ["Ga", 0.4974, 0.0035, 0.0036], ["Ga", 0.6677, 0.3346, 0.0006], ["Ga", 0.836, 0.6722, 1.0], ["Ga", 0.8354, 0.1676, 0.0037], ["N", 0.1625, 0.6647, 0.014], ["N", 0.3274, 0.0012, 0.014], ["N", 0.1636, 0.1672, 0.0142], ["N", 0.3382, 0.501, 0.0144], ["N", 0.4992, 0.8358, 0.0153], ["N", 0.5002, 0.3323, 0.0135], ["N", 0.6683, 0.6736, 0.013], ["N", 0.8293, 0.9957, 0.0137], ["N", 0.6683, 0.1712, 0.0153], ["N", 0.8356, 0.5031, 0.0132], ["N", 0.0011, 0.8367, 0.0132], ["N", 0.0026, 0.3373, 0.0147], ["Ga", 0.1653, 0.6664, 0.057], ["Ga", 0.3313, 0.0004, 0.0569], ["Ga", 0.1662, 0.1664, 0.0565], ["Ga", 0.3341, 0.4992, 0.0571], ["Ga", 0.501, 0.8336, 0.0578], ["Ga", 0.4994, 0.3327, 0.0566], ["Ga", 0.6669, 0.668, 0.0564], ["Ga", 0.833, 0.9981, 0.0568], ["Ga", 0.6671, 0.168, 0.0579], ["Ga", 0.8342, 0.5006, 0.0567], ["Ga", 0.0004, 0.8342, 0.0564], ["Ga", 0.0016, 0.3349, 0.0573], ["N", 0.0, 0.5, 0.071], ["N", 0.1667, 0.8333, 0.071], ["N", 0.0, 0.0, 0.071], ["N", 0.1667, 0.3333, 0.071], ["N", 0.3333, 0.6667, 0.071], ["N", 0.3333, 0.1667, 0.071], ["N", 0.5, 0.5, 0.071], ["N", 0.6667, 0.8333, 0.071], ["N", 0.5, 0.0, 0.071], ["N", 0.6667, 0.3333, 0.071], ["N", 0.8333, 0.6667, 0.071], ["N", 0.8333, 0.1667, 0.071], ["Ga", 0.0, 0.5, 0.1139], ["Ga", 0.1667, 0.8333, 0.1139], ["Ga", 0.0, 0.0, 0.1139], ["Ga", 0.1667, 0.3333, 0.1139], ["Ga", 0.3333, 0.6667, 0.1139], ["Ga", 0.3333, 0.1667, 0.1139], ["Ga", 0.5, 0.5, 0.1139], ["Ga", 0.6667, 0.8333, 0.1139], ["Ga", 0.5, 0.0, 0.1139], ["Ga", 0.6667, 0.3333, 0.1139], ["Ga", 0.8333, 0.6667, 0.1139], ["Ga", 0.8333, 0.1667, 0.1139], ["N", 0.1667, 0.6667, 0.128], ["N", 0.3333, 1.0, 0.128], ["N", 0.1667, 0.1667, 0.128], ["N", 0.3333, 0.5, 0.128], ["N", 0.5, 0.8333, 0.128], ["N", 0.5, 0.3333, 0.128], ["N", 0.6667, 0.6667, 0.128], ["N", 0.8333, 1.0, 0.128], ["N", 0.6667, 0.1667, 0.128], ["N", 0.8333, 0.5, 0.128], ["N", 0.0, 0.8333, 0.128], ["N", 1.0, 0.3333, 0.128], ["Ga", 0.1667, 0.6667, 0.1709], ["Ga", 0.3333, 1.0, 0.1709], ["Ga", 0.1667, 0.1667, 0.1709], ["Ga", 0.3333, 0.5, 0.1709], ["Ga", 0.5, 0.8333, 0.1709], ["Ga", 0.5, 0.3333, 0.1709], ["Ga", 0.6667, 0.6667, 0.1709], ["Ga", 0.8333, 1.0, 0.1709], ["Ga", 0.6667, 0.1667, 0.1709], ["Ga", 0.8333, 0.5, 0.1709], ["Ga", 0.0, 0.8333, 0.1709], ["Ga", 1.0, 0.3333, 0.1709], ["N", 0.0, 0.5, 0.185], ["N", 0.1667, 0.8333, 0.185], ["N", 0.0, 0.0, 0.185], ["N", 0.1667, 0.3333, 0.185], ["N", 0.3333, 0.6667, 0.185], ["N", 0.3333, 0.1667, 0.185], ["N", 0.5, 0.5, 0.185], ["N", 0.6667, 0.8333, 0.185], ["N", 0.5, 0.0, 0.185], ["N", 0.6667, 0.3333, 0.185], ["N", 0.8333, 0.6667, 0.185], ["N", 0.8333, 0.1667, 0.185], ["Ga", 0.0, 0.5, 0.2279], ["Ga", 0.1667, 0.8333, 0.2279], ["Ga", 0.0, 0.0, 0.2279], ["Ga", 0.1667, 0.3333, 0.2279], ["Ga", 0.3333, 0.6667, 0.2279], ["Ga", 0.3333, 0.1667, 0.2279], ["Ga", 0.5, 0.5, 0.2279], ["Ga", 0.6667, 0.8333, 0.2279], ["Ga", 0.5, 0.0, 0.2279], ["Ga", 0.6667, 0.3333, 0.2279], ["Ga", 0.8333, 0.6667, 0.2279], ["Ga", 0.8333, 0.1667, 0.2279], ["N", 0.1667, 0.6667, 0.2419], ["N", 0.3333, 1.0, 0.2419], ["N", 0.1667, 0.1667, 0.2419], ["N", 0.3333, 0.5, 0.2419], ["N", 0.5, 0.8333, 0.2419], ["N", 0.5, 0.3333, 0.2419], ["N", 0.6667, 0.6667, 0.2419], ["N", 0.8333, 1.0, 0.2419], ["N", 0.6667, 0.1667, 0.2419], ["N", 0.8333, 0.5, 0.2419], ["N", 0.0, 0.8333, 0.2419], ["N", 1.0, 0.3333, 0.2419], ["H", 0.3333, 1.0, 0.2643], ["H", 0.1667, 0.1667, 0.2643], ["H", 0.3333, 0.5, 0.2643], ["H", 0.5, 0.8333, 0.2643], ["H", 0.6667, 0.6667, 0.2643], ["H", 0.6667, 0.1667, 0.2643], ["H", 0.8333, 0.5, 0.2643], ["H", 0.0, 0.8333, 0.2643], ["H", 1.0, 0.3333, 0.2643], ["Zr", 0.6754, 0.4906, 0.6802], ["N", 0.3748, 0.5347, 0.7092], ["O", 0.6762, 0.0763, 0.9213], ["O", 0.5332, 0.9898, 0.7559], ["Zr", 0.5336, 0.6869, 0.68], ["O", 0.2247, 0.8192, 0.7633], ["O", 0.1216, 0.4878, 0.7805], ["O", 0.84, 0.1663, 0.9637], ["O", 0.3081, 0.6028, 0.9121], ["O", 0.954, 0.1935, 0.9131], ["O", 0.7313, 0.6565, 0.8628], ["Si", 0.9602, 0.7071, 0.6749], ["N", 0.2979, 0.2194, 0.8321], ["N", 0.5524, 0.993, 0.8626], ["Zr", 0.0092, 0.8441, 0.9283], ["O", 0.1009, 0.4981, 0.8794], ["Si", 0.2425, 0.9651, 0.7482], ["O", 0.2011, 0.3589, 0.6582], ["Zr", 0.1506, 0.0049, 0.6928], ["O", 0.497, 0.0214, 0.9645], ["O", 0.8442, 0.754, 0.8139], ["O", 0.3392, 0.4022, 0.7622], ["O", 0.4534, 0.8507, 0.8098], ["Si", 0.4283, 0.5537, 0.746], ["O", 0.506, 0.5605, 0.8959], ["Si", 0.6874, 0.511, 0.9465], ["O", 0.4961, 0.0128, 0.657], ["O", 0.9868, 0.0008, 0.6569], ["O", 0.004, 0.3584, 0.7071], ["O", 0.6996, 0.371, 0.9581], ["Zr", 0.9831, 0.2832, 0.871], ["O", 0.0373, 0.85, 0.8579], ["Si", 0.4566, 0.3756, 0.8306], ["O", 0.8982, 0.6902, 0.7626], ["Zr", 0.3034, 0.4993, 0.8735], ["Zr", 0.4986, 0.1423, 0.6855], ["O", 0.3804, 0.662, 0.7626], ["O", 0.5457, 0.849, 0.71], ["N", 0.1355, 0.3722, 0.834], ["Zr", 0.9571, 0.3257, 0.8003], ["O", 0.8325, 0.6725, 0.6518], ["N", 0.3335, 0.098, 0.7725], ["O", 0.8919, 0.5501, 0.8528], ["Zr", 0.8298, 0.9995, 0.9318], ["O", 0.8821, 0.4651, 0.8007], ["O", 0.032, 0.4822, 0.6533], ["Zr", 0.1974, 0.0468, 0.8657], ["N", 0.0268, 0.0918, 0.8514], ["O", 0.8583, 0.8698, 0.9053], ["N", 0.3195, 0.149, 0.6629], ["Zr", 0.3458, 0.3395, 0.6833], ["O", 0.1412, 0.7969, 0.9587], ["Si", 0.6245, 0.5243, 0.8823], ["O", 0.3308, 0.6682, 0.9631], ["O", 0.9087, 0.4669, 0.7436], ["Zr", 0.0824, 0.6772, 0.861], ["O", 0.8306, 0.656, 0.9579], ["Zr", 0.0195, 0.6147, 0.7718], ["Zr", 0.1826, 0.5168, 0.6844], ["Si", 0.1414, 0.2178, 0.8271], ["O", 0.7794, 0.9153, 0.7575], ["O", 0.8692, 0.218, 0.7596], ["O", 0.6995, 0.8588, 0.6543], ["O", 0.1761, 0.3458, 0.9601], ["Zr", 0.1673, 0.644, 0.9346], ["O", 0.8875, 0.5497, 0.6889], ["Zr", 0.7577, 0.5511, 0.8222], ["O", 0.9712, 0.8116, 0.7014], ["O", 0.1949, 0.6619, 0.7119], ["N", 0.7303, 0.2117, 0.7113], ["N", 0.5167, 0.5084, 0.6572], ["Zr", 0.643, 0.218, 0.8592], ["O", 0.5912, 0.1843, 0.8161], ["Zr", 0.1774, 0.2051, 0.9344], ["O", 0.2696, 0.8908, 0.8675], ["Zr", 0.8545, 0.8624, 0.8486], ["O", 0.8108, 0.3067, 0.8907], ["O", 0.4155, 0.5, 0.8353], ["O", 0.1118, 0.805, 0.6585], ["O", 0.1036, 0.9784, 0.7423], ["O", 0.1565, 0.0219, 0.9089], ["Si", 0.4191, 0.97, 0.8841], ["O", 0.69, 0.67, 0.7007], ["Si", 0.8425, 0.0033, 0.667], ["O", 0.6724, 0.8589, 0.8408], ["Si", 0.5442, 0.9555, 0.9394], ["N", 0.3174, 0.9784, 0.714], ["O", 0.5664, 0.431, 0.8033], ["Zr", 0.7934, 0.7602, 0.7396], ["N", 0.6174, 0.8492, 0.9512], ["Zr", 0.7136, 0.0172, 0.7336], ["O", 0.4496, 0.1312, 0.8851], ["O", 0.8348, 0.9931, 0.7023], ["Si", 0.8774, 0.3189, 0.7317], ["Zr", 0.4623, 0.0317, 0.792], ["O", 0.2062, 0.1991, 0.7141], ["O", 0.1578, 0.6724, 0.8184], ["Zr", 0.4745, 0.6384, 0.9373], ["Zr", 0.3656, 0.8031, 0.7304], ["O", 0.065, 0.7067, 0.907], ["O", 0.7011, 0.5057, 0.9113], ["N", 0.6676, 0.3179, 0.6571], ["N", 0.5444, 0.5187, 0.9581], ["N", 0.5783, 0.3895, 0.8578], ["Zr", 0.8456, 0.3141, 0.6723], ["O", 0.4119, 0.8874, 0.9154], ["O", 0.3515, 0.6625, 0.6573], ["N", 0.8437, 0.1468, 0.654], ["O", 0.2258, 0.3121, 0.8938], ["N", 0.9898, 0.9977, 0.9561], ["Zr", 0.8255, 0.2906, 0.9341], ["Zr", 0.2912, 0.6098, 0.8073], ["O", 0.0841, 0.1876, 0.7922], ["O", 0.9985, 0.4784, 0.9548], ["O", 0.517, 0.3381, 0.7037], ["O", 0.3851, 0.701, 0.8526], ["Zr", 0.2201, 0.1966, 0.7605], ["Si", 0.5247, 0.8531, 0.8423], ["O", 0.5937, 0.624, 0.7522], ["O", 0.842, 0.238, 0.8382], ["O", 0.31, 0.1832, 0.9589]]}, "structure_after_r2scan": {"lattice_angstrom": [[9.567, 5.524, 0.0], [-9.567, 5.524, 0.0], [0.0, 0.0, 45.588]], "sites_fractional": [["Ga", 0.006, 0.4981, 0.6134], ["Ga", 0.1627, 0.8289, 0.6174], ["Ga", 0.0032, 0.0003, 0.6151], ["Ga", 0.1701, 0.3347, 0.617], ["Ga", 0.3389, 0.6665, 0.6159], ["Ga", 0.332, 0.1611, 0.62], ["Ga", 0.5015, 0.4977, 0.6163], ["Ga", 0.6724, 0.8349, 0.6129], ["Ga", 0.502, 1.0, 0.6167], ["Ga", 0.6659, 0.3276, 0.6159], ["Ga", 0.834, 0.6663, 0.612], ["Ga", 0.8351, 0.1619, 0.6134], ["N", 0.172, 0.6688, 0.6022], ["N", 0.3303, 0.9955, 0.6033], ["N", 0.1703, 0.1675, 0.603], ["N", 0.3356, 0.4995, 0.6014], ["N", 0.5033, 0.8342, 0.6019], ["N", 0.4978, 0.3277, 0.6025], ["N", 0.6659, 0.6648, 0.6004], ["N", 0.8383, 0.9977, 0.5995], ["N", 0.6674, 0.1633, 0.6006], ["N", 0.8361, 0.4972, 0.6012], ["N", 0.0029, 0.8347, 0.6009], ["N", 0.0042, 0.3307, 0.6005], ["Ga", 0.168, 0.668, 0.5588], ["Ga", 0.3327, 0.0, 0.5599], ["Ga", 0.1682, 0.1676, 0.5596], ["Ga", 0.3336, 0.4997, 0.5589], ["Ga", 0.5, 0.834, 0.5588], ["Ga", 0.499, 0.3319, 0.5595], ["Ga", 0.6656, 0.6659, 0.5579], ["Ga", 0.8344, 1.0, 0.5575], ["Ga", 0.6662, 0.1662, 0.5585], ["Ga", 0.8331, 0.4985, 0.5584], ["Ga", 0.0013, 0.8345, 0.5583], ["Ga", 0.0012, 0.3327, 0.5582], ["N", 0.0, 0.5, 0.5445], ["N", 0.1667, 0.8333, 0.5445], ["N", 0.0, 0.0, 0.5445], ["N", 0.1667, 0.3333, 0.5445], ["N", 0.3333, 0.6667, 0.5445], ["N", 0.3333, 0.1667, 0.5445], ["N", 0.5, 0.5, 0.5445], ["N", 0.6667, 0.8333, 0.5445], ["N", 0.5, 0.0, 0.5445], ["N", 0.6667, 0.3333, 0.5445], ["N", 0.8333, 0.6667, 0.5445], ["N", 0.8333, 0.1667, 0.5445], ["Ga", 0.0, 0.5, 0.5015], ["Ga", 0.1667, 0.8333, 0.5015], ["Ga", 0.0, 0.0, 0.5015], ["Ga", 0.1667, 0.3333, 0.5015], ["Ga", 0.3333, 0.6667, 0.5015], ["Ga", 0.3333, 0.1667, 0.5015], ["Ga", 0.5, 0.5, 0.5015], ["Ga", 0.6667, 0.8333, 0.5015], ["Ga", 0.5, 0.0, 0.5015], ["Ga", 0.6667, 0.3333, 0.5015], ["Ga", 0.8333, 0.6667, 0.5015], ["Ga", 0.8333, 0.1667, 0.5015], ["N", 0.1667, 0.6667, 0.4875], ["N", 0.3333, 1.0, 0.4875], ["N", 0.1667, 0.1667, 0.4875], ["N", 0.3333, 0.5, 0.4875], ["N", 0.5, 0.8333, 0.4875], ["N", 0.5, 0.3333, 0.4875], ["N", 0.6667, 0.6667, 0.4875], ["N", 0.8333, 1.0, 0.4875], ["N", 0.6667, 0.1667, 0.4875], ["N", 0.8333, 0.5, 0.4875], ["N", 0.0, 0.8333, 0.4875], ["N", 1.0, 0.3333, 0.4875], ["Ga", 0.1667, 0.6667, 0.4445], ["Ga", 0.3333, 1.0, 0.4445], ["Ga", 0.1667, 0.1667, 0.4445], ["Ga", 0.3333, 0.5, 0.4445], ["Ga", 0.5, 0.8333, 0.4445], ["Ga", 0.5, 0.3333, 0.4445], ["Ga", 0.6667, 0.6667, 0.4445], ["Ga", 0.8333, 1.0, 0.4445], ["Ga", 0.6667, 0.1667, 0.4445], ["Ga", 0.8333, 0.5, 0.4445], ["Ga", 0.0, 0.8333, 0.4445], ["Ga", 1.0, 0.3333, 0.4445], ["N", 0.0, 0.5, 0.4305], ["N", 0.1667, 0.8333, 0.4305], ["N", 0.0, 0.0, 0.4305], ["N", 0.1667, 0.3333, 0.4305], ["N", 0.3333, 0.6667, 0.4305], ["N", 0.3333, 0.1667, 0.4305], ["N", 0.5, 0.5, 0.4305], ["N", 0.6667, 0.8333, 0.4305], ["N", 0.5, 0.0, 0.4305], ["N", 0.6667, 0.3333, 0.4305], ["N", 0.8333, 0.6667, 0.4305], ["N", 0.8333, 0.1667, 0.4305], ["Ga", 0.0, 0.5, 0.3876], ["Ga", 0.1667, 0.8333, 0.3876], ["Ga", 0.0, 0.0, 0.3876], ["Ga", 0.1667, 0.3333, 0.3876], ["Ga", 0.3333, 0.6667, 0.3876], ["Ga", 0.3333, 0.1667, 0.3876], ["Ga", 0.5, 0.5, 0.3876], ["Ga", 0.6667, 0.8333, 0.3876], ["Ga", 0.5, 0.0, 0.3876], ["Ga", 0.6667, 0.3333, 0.3876], ["Ga", 0.8333, 0.6667, 0.3876], ["Ga", 0.8333, 0.1667, 0.3876], ["N", 0.1667, 0.6667, 0.3735], ["N", 0.3333, 1.0, 0.3735], ["N", 0.1667, 0.1667, 0.3735], ["N", 0.3333, 0.5, 0.3735], ["N", 0.5, 0.8333, 0.3735], ["N", 0.5, 0.3333, 0.3735], ["N", 0.6667, 0.6667, 0.3735], ["N", 0.8333, 1.0, 0.3735], ["N", 0.6667, 0.1667, 0.3735], ["N", 0.8333, 0.5, 0.3735], ["N", 0.0, 0.8333, 0.3735], ["N", 1.0, 0.3333, 0.3735], ["H", 0.3333, 1.0, 0.3512], ["H", 0.1667, 0.1667, 0.3512], ["H", 0.3333, 0.5, 0.3512], ["H", 0.5, 0.8333, 0.3512], ["H", 0.6667, 0.6667, 0.3512], ["H", 0.6667, 0.1667, 0.3512], ["H", 0.8333, 0.5, 0.3512], ["H", 0.0, 0.8333, 0.3512], ["H", 1.0, 0.3333, 0.3512], ["Ga", 0.9975, 0.4973, 0.9988], ["Ga", 0.1645, 0.8328, 0.9989], ["Ga", 0.9982, 0.0029, 0.9981], ["Ga", 0.1676, 0.3364, 0.9998], ["Ga", 0.331, 0.6673, 0.0034], ["Ga", 0.3282, 0.1681, 0.9978], ["Ga", 0.502, 0.5004, 0.9991], ["Ga", 0.6574, 0.8366, 0.9975], ["Ga", 0.4961, 0.0039, 0.0034], ["Ga", 0.6659, 0.3347, 0.0005], ["Ga", 0.8341, 0.6715, 0.9998], ["Ga", 0.8338, 0.1674, 0.0037], ["N", 0.1609, 0.6645, 0.014], ["N", 0.3262, 0.0012, 0.014], ["N", 0.1626, 0.1674, 0.0141], ["N", 0.3368, 0.5013, 0.0144], ["N", 0.4977, 0.8362, 0.0152], ["N", 0.4988, 0.3324, 0.0134], ["N", 0.6672, 0.6736, 0.013], ["N", 0.8277, 0.9957, 0.0138], ["N", 0.6669, 0.1716, 0.0152], ["N", 0.834, 0.5029, 0.0133], ["N", 0.9995, 0.836, 0.0132], ["N", 0.0014, 0.3371, 0.0147], ["Ga", 0.165, 0.6664, 0.0569], ["Ga", 0.331, 0.0004, 0.0567], ["Ga", 0.166, 0.1664, 0.0564], ["Ga", 0.334, 0.4992, 0.057], ["Ga", 0.501, 0.8337, 0.0576], ["Ga", 0.4992, 0.3327, 0.0565], ["Ga", 0.6668, 0.6682, 0.0562], ["Ga", 0.8326, 0.9979, 0.0567], ["Ga", 0.6668, 0.168, 0.0577], ["Ga", 0.834, 0.5006, 0.0566], ["Ga", 0.0001, 0.8342, 0.0563], ["Ga", 0.0014, 0.3349, 0.0572], ["N", 0.0, 0.5, 0.071], ["N", 0.1667, 0.8333, 0.071], ["N", 0.0, 0.0, 0.071], ["N", 0.1667, 0.3333, 0.071], ["N", 0.3333, 0.6667, 0.071], ["N", 0.3333, 0.1667, 0.071], ["N", 0.5, 0.5, 0.071], ["N", 0.6667, 0.8333, 0.071], ["N", 0.5, 0.0, 0.071], ["N", 0.6667, 0.3333, 0.071], ["N", 0.8333, 0.6667, 0.071], ["N", 0.8333, 0.1667, 0.071], ["Ga", 0.0, 0.5, 0.1139], ["Ga", 0.1667, 0.8333, 0.1139], ["Ga", 0.0, 0.0, 0.1139], ["Ga", 0.1667, 0.3333, 0.1139], ["Ga", 0.3333, 0.6667, 0.1139], ["Ga", 0.3333, 0.1667, 0.1139], ["Ga", 0.5, 0.5, 0.1139], ["Ga", 0.6667, 0.8333, 0.1139], ["Ga", 0.5, 0.0, 0.1139], ["Ga", 0.6667, 0.3333, 0.1139], ["Ga", 0.8333, 0.6667, 0.1139], ["Ga", 0.8333, 0.1667, 0.1139], ["N", 0.1667, 0.6667, 0.128], ["N", 0.3333, 1.0, 0.128], ["N", 0.1667, 0.1667, 0.128], ["N", 0.3333, 0.5, 0.128], ["N", 0.5, 0.8333, 0.128], ["N", 0.5, 0.3333, 0.128], ["N", 0.6667, 0.6667, 0.128], ["N", 0.8333, 1.0, 0.128], ["N", 0.6667, 0.1667, 0.128], ["N", 0.8333, 0.5, 0.128], ["N", 0.0, 0.8333, 0.128], ["N", 1.0, 0.3333, 0.128], ["Ga", 0.1667, 0.6667, 0.1709], ["Ga", 0.3333, 1.0, 0.1709], ["Ga", 0.1667, 0.1667, 0.1709], ["Ga", 0.3333, 0.5, 0.1709], ["Ga", 0.5, 0.8333, 0.1709], ["Ga", 0.5, 0.3333, 0.1709], ["Ga", 0.6667, 0.6667, 0.1709], ["Ga", 0.8333, 1.0, 0.1709], ["Ga", 0.6667, 0.1667, 0.1709], ["Ga", 0.8333, 0.5, 0.1709], ["Ga", 0.0, 0.8333, 0.1709], ["Ga", 1.0, 0.3333, 0.1709], ["N", 0.0, 0.5, 0.185], ["N", 0.1667, 0.8333, 0.185], ["N", 0.0, 0.0, 0.185], ["N", 0.1667, 0.3333, 0.185], ["N", 0.3333, 0.6667, 0.185], ["N", 0.3333, 0.1667, 0.185], ["N", 0.5, 0.5, 0.185], ["N", 0.6667, 0.8333, 0.185], ["N", 0.5, 0.0, 0.185], ["N", 0.6667, 0.3333, 0.185], ["N", 0.8333, 0.6667, 0.185], ["N", 0.8333, 0.1667, 0.185], ["Ga", 0.0, 0.5, 0.2279], ["Ga", 0.1667, 0.8333, 0.2279], ["Ga", 0.0, 0.0, 0.2279], ["Ga", 0.1667, 0.3333, 0.2279], ["Ga", 0.3333, 0.6667, 0.2279], ["Ga", 0.3333, 0.1667, 0.2279], ["Ga", 0.5, 0.5, 0.2279], ["Ga", 0.6667, 0.8333, 0.2279], ["Ga", 0.5, 0.0, 0.2279], ["Ga", 0.6667, 0.3333, 0.2279], ["Ga", 0.8333, 0.6667, 0.2279], ["Ga", 0.8333, 0.1667, 0.2279], ["N", 0.1667, 0.6667, 0.2419], ["N", 0.3333, 1.0, 0.2419], ["N", 0.1667, 0.1667, 0.2419], ["N", 0.3333, 0.5, 0.2419], ["N", 0.5, 0.8333, 0.2419], ["N", 0.5, 0.3333, 0.2419], ["N", 0.6667, 0.6667, 0.2419], ["N", 0.8333, 1.0, 0.2419], ["N", 0.6667, 0.1667, 0.2419], ["N", 0.8333, 0.5, 0.2419], ["N", 0.0, 0.8333, 0.2419], ["N", 1.0, 0.3333, 0.2419], ["H", 0.3333, 1.0, 0.2643], ["H", 0.1667, 0.1667, 0.2643], ["H", 0.3333, 0.5, 0.2643], ["H", 0.5, 0.8333, 0.2643], ["H", 0.6667, 0.6667, 0.2643], ["H", 0.6667, 0.1667, 0.2643], ["H", 0.8333, 0.5, 0.2643], ["H", 0.0, 0.8333, 0.2643], ["H", 1.0, 0.3333, 0.2643], ["Zr", 0.6766, 0.4897, 0.6811], ["N", 0.376, 0.5351, 0.7092], ["O", 0.6733, 0.0734, 0.9211], ["O", 0.5347, 0.9946, 0.7561], ["Zr", 0.5377, 0.6899, 0.6805], ["O", 0.2225, 0.8186, 0.763], ["O", 0.1214, 0.4902, 0.7821], ["O", 0.8334, 0.1634, 0.9639], ["O", 0.3006, 0.6009, 0.9119], ["O", 0.9497, 0.1907, 0.9135], ["O", 0.7241, 0.6551, 0.863], ["Si", 0.9612, 0.7072, 0.6751], ["N", 0.2919, 0.2158, 0.8325], ["N", 0.5459, 0.9926, 0.862], ["Zr", 0.0036, 0.8412, 0.9284], ["O", 0.0929, 0.4938, 0.8795], ["Si", 0.2406, 0.965, 0.7484], ["O", 0.205, 0.3596, 0.6578], ["Zr", 0.1464, 0.0061, 0.6934], ["O", 0.4941, 0.0208, 0.9643], ["O", 0.8381, 0.7485, 0.8136], ["O", 0.3376, 0.4033, 0.7623], ["O", 0.4476, 0.849, 0.8096], ["Si", 0.4262, 0.555, 0.7462], ["O", 0.4989, 0.5575, 0.8959], ["Si", 0.6825, 0.5097, 0.9465], ["O", 0.4951, 0.0122, 0.6566], ["O", 0.9873, 0.0014, 0.6569], ["O", 0.0138, 0.3627, 0.7075], ["O", 0.6954, 0.37, 0.9581], ["Zr", 0.9754, 0.2779, 0.8714], ["O", 0.0306, 0.8454, 0.8577], ["Si", 0.4491, 0.373, 0.8307], ["O", 0.8982, 0.693, 0.7618], ["Zr", 0.2936, 0.495, 0.8733], ["Zr", 0.4902, 0.1394, 0.6847], ["O", 0.3766, 0.6624, 0.7624], ["O", 0.547, 0.8519, 0.7104], ["N", 0.1279, 0.3669, 0.8353], ["Zr", 0.9559, 0.3261, 0.8011], ["O", 0.8323, 0.6702, 0.6521], ["N", 0.3314, 0.0969, 0.7728], ["O", 0.8827, 0.5441, 0.8538], ["Zr", 0.8253, 0.9973, 0.932], ["O", 0.877, 0.4654, 0.801], ["O", 0.0321, 0.4809, 0.6533], ["Zr", 0.1928, 0.0421, 0.8659], ["N", 0.0203, 0.0866, 0.8515], ["O", 0.8528, 0.8661, 0.9062], ["N", 0.3182, 0.1479, 0.663], ["Zr", 0.3467, 0.3421, 0.6838], ["O", 0.137, 0.7956, 0.9589], ["Si", 0.6177, 0.5225, 0.8824], ["O", 0.3261, 0.6655, 0.9632], ["O", 0.9238, 0.4744, 0.744], ["Zr", 0.073, 0.6722, 0.8614], ["O", 0.8265, 0.6543, 0.9578], ["Zr", 0.0179, 0.6189, 0.7735], ["Zr", 0.1857, 0.5204, 0.6839], ["Si", 0.1355, 0.2143, 0.8277], ["O", 0.7814, 0.9218, 0.7582], ["O", 0.8763, 0.223, 0.7604], ["O", 0.7008, 0.859, 0.6542], ["O", 0.1737, 0.3451, 0.96], ["Zr", 0.1623, 0.6419, 0.9348], ["O", 0.889, 0.5505, 0.6894], ["Zr", 0.7499, 0.5457, 0.8225], ["O", 0.9716, 0.8128, 0.7012], ["O", 0.2036, 0.6718, 0.7092], ["N", 0.7416, 0.2183, 0.7124], ["N", 0.5193, 0.509, 0.6578], ["Zr", 0.6371, 0.2178, 0.8595], ["O", 0.5896, 0.1897, 0.8164], ["Zr", 0.1738, 0.2025, 0.9345], ["O", 0.2632, 0.8867, 0.8682], ["Zr", 0.8489, 0.8591, 0.848], ["O", 0.8032, 0.3027, 0.8914], ["O", 0.4055, 0.4964, 0.8347], ["O", 0.1113, 0.8036, 0.6581], ["O", 0.1025, 0.9795, 0.7425], ["O", 0.1494, 0.0197, 0.9088], ["Si", 0.4142, 0.9676, 0.8842], ["O", 0.6908, 0.6698, 0.7012], ["Si", 0.8429, 0.0033, 0.6675], ["O", 0.6681, 0.8585, 0.8401], ["Si", 0.5418, 0.9541, 0.9395], ["N", 0.3161, 0.9804, 0.7142], ["O", 0.5595, 0.4287, 0.8034], ["Zr", 0.7924, 0.7647, 0.7401], ["N", 0.6125, 0.8471, 0.9516], ["Zr", 0.7152, 0.0225, 0.734], ["O", 0.443, 0.128, 0.8854], ["O", 0.8352, 0.9906, 0.7027], ["Si", 0.8894, 0.3249, 0.7324], ["Zr", 0.4626, 0.0358, 0.7923], ["O", 0.206, 0.2007, 0.7144], ["O", 0.153, 0.6725, 0.8192], ["Zr", 0.4666, 0.6348, 0.937], ["Zr", 0.3668, 0.8066, 0.7305], ["O", 0.0591, 0.7036, 0.9074], ["O", 0.6958, 0.5048, 0.9113], ["N", 0.6695, 0.318, 0.6575], ["N", 0.5393, 0.5173, 0.9579], ["N", 0.5712, 0.3881, 0.8579], ["Zr", 0.8464, 0.3133, 0.6731], ["O", 0.4104, 0.8851, 0.9154], ["O", 0.3579, 0.6628, 0.6567], ["N", 0.8437, 0.1467, 0.6543], ["O", 0.221, 0.3116, 0.8944], ["N", 0.9867, 0.9964, 0.9563], ["Zr", 0.8211, 0.2892, 0.9345], ["Zr", 0.292, 0.614, 0.8075], ["O", 0.0819, 0.1893, 0.7927], ["O", 0.9944, 0.4771, 0.9553], ["O", 0.5157, 0.3348, 0.7035], ["O", 0.3838, 0.7005, 0.8528], ["Zr", 0.2181, 0.1974, 0.7611], ["Si", 0.5204, 0.8526, 0.8422], ["O", 0.5921, 0.6284, 0.7526], ["O", 0.8367, 0.2362, 0.8385], ["O", 0.3074, 0.1816, 0.9587]]}, "definitions": "The barrier for holes is the channel's valence edge less the insulator's, and that for electrons is the insulator's conduction edge less the channel's. By our own rule, the glass's valence edge passes over one filled level for every 20 anions, which in oxides usually puts it 0.2 to 0.7 eV under the highest, and with nitrogen can put it further. Its conduction edge passes over up to as many empty levels that are spread over fewer than ten atoms.", "run_times": ["r²SCAN and HSE06 on the channel's crystal (4 atoms): 11 s on 16 vCPUs (Intel Xeon).", "melt, quench and vibrations of the glass with PET-MAD, 6 runs (104 atoms): 2,156 to 2,627 s each on 4 vCPUs (AMD EPYC).", "r²SCAN relaxation of the glass in the DFT code, 6 runs (104 atoms): 199 to 451 s each on 16 vCPUs (AMD EPYC, Intel Xeon).", "levels of the glass in the DFT code, once with HSE06 and twice with dielectric-dependent PBE0, 6 runs (104 atoms): 193 to 361 s each on 16 vCPUs (AMD EPYC, Intel Xeon).", "melt and quench of the insulator on the channel with PET-MAD, 10 runs (289 atoms): 654 to 1,839 s each on 16 vCPUs (AMD EPYC, Intel Xeon).", "r²SCAN relaxation of the stack in the DFT code, 10 runs (379 atoms): 376 to 595 s each on 16 vCPUs (AMD EPYC, Intel Xeon)."]}